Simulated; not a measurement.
{"formula": "YAlSe3", "space_group": "Pm", "property": "relaxed structure and formation energy", "method": {"name": "r²SCAN+rVV10", "program": "dft"}, "notes": ["A learned potential took the relaxation's first steps, and DFT finished it. No distortion of lower symmetry was looked for, except any that an order of spins or orbitals brings, so the crystal may be unstable against one.", "The hull is built from a list of measured and predicted phases of these elements, in the same method. Most of those were relaxed by a learned potential and then loosely by DFT, which in a few left the potential's cell as it was.", "In our tests the cohesive energies of 22 transition metals missed by 0.4 eV per atom on average, and a compound carries its elements' errors in proportion.", "A label such as Y1 counts that element's sites, in the structure's order.", "The formation energy is relative to hcp Y (ferromagnetic in r²SCAN+rVV10, unlike the real metal; the moments lower that metal by about 40 meV per Y atom), fcc Al and trigonal Se.", "The gap in r²SCAN+rVV10 is typically 20 to 30% too narrow, by our tests."], "structure": {"cell": {"a": 7.271, "b": 3.862, "c": 10.435, "beta": 106.99}, "sites": [["Y", "1a", 0, 0, 0], ["Y", "1a", 0.2979, 0, 0.378], ["Al", "1b", 0.4366, 0.5, 0.0087], ["Al", "1b", 0.58, 0.5, 0.6494], ["Se", "1a", 0.4835, 0, 0.1542], ["Se", "1a", 0.7009, 0, 0.5586], ["Se", "1b", 0.0498, 0.5, 0.2097], ["Se", "1b", 0.136, 0.5, 0.8523], ["Se", "1b", 0.246, 0.5, 0.5571], ["Se", "1b", 0.6823, 0.5, 0.8941]], "relaxed_in": "r²SCAN+rVV10", "before_relaxation": {"source": "a calculated one from the Alexandria database", "space_group": "Pm", "cell": {"a": 7.431, "b": 3.903, "c": 10.564, "beta": 107.61}, "sites": [["Y", "1a", 0, 0, 0], ["Y", "1a", 0.2937, 0, 0.378], ["Al", "1b", 0.4293, 0.5, 0.0062], ["Al", "1b", 0.5684, 0.5, 0.6512], ["Se", "1a", 0.4701, 0, 0.1514], ["Se", "1a", 0.6869, 0, 0.5603], ["Se", "1b", 0.051, 0.5, 0.2086], ["Se", "1b", 0.1281, 0.5, 0.8506], ["Se", "1b", 0.2377, 0.5, 0.5545], ["Se", "1b", 0.6792, 0.5, 0.8968]]}}, "values": {"formation_energy_eV_per_atom": -1.529, "energy_above_hull_meV_per_atom": 65, "cohesive_energy_eV_per_atom": 4.77, "band_gap_eV": 2.01, "gap_is_direct": false, "least_direct_gap_eV": 2.03, "density_g_per_cm3": 4.18, "volume_Å3_per_atom": 28.02, "magnetic_order": "none", "dimensions_of_bonding": 3, "is_polar": true, "nearest_neighbours_Å": {"Al–Se": 2.31, "Y–Se": 2.79}, "neighbours": {"Y1": "7 Se (6 at 2.82 to 2.97 and 1 at 3.41 Å)", "Y2": "6 Se at 2.79 to 3.02 Å [YSe₆ trigonal prism]", "Al1 and Al2": "4 Se at 2.31 to 2.44 Å [AlSe₄ tetrahedron, angles 106 to 113°]", "Se1": "2 Al at 2.42 Å (106° apart) and 2 Y at 3.02 and 3.41 Å", "Se2": "2 Al at 2.43 Å (106° apart) and 1 Y at 2.98 Å", "Se3": "4 Y (2 at 2.86 and 2 at 2.87 Å)", "Se4 and Se5": "1 Al at 2.31 to 2.34 Å and 2 Y at 2.79 to 2.82 Å", "Se6": "2 Al at 2.42 and 2.44 Å (118° apart) and 2 Y at 2.97 Å"}, "shortest_distances_of_other_pairs_Å": {"Y–Al": 3.54, "Y–Y": 3.86, "Al–Al": 3.86}, "lowest_mixture_of_other_formulas": [{"formula": "Y2Se3", "space_group": "Fddd", "share_of_atoms": 0.5, "formation_energy_eV_per_atom": -2.192, "structure_is_from": "the Materials Project"}, {"formula": "Al2Se3", "space_group": "Pnma", "share_of_atoms": 0.5, "formation_energy_eV_per_atom": -0.996, "structure_is_by_analogy": true}], "energy_above_that_mixture_meV_per_atom": 65}, "notes_on_the_results": {"notes": ["Through its 7 Se, Y1 shares faces with 3 Y, edges with 2 Al, and corners with 2 Y and 4 Al. Through its 6 Se, Y2 shares a face with 1 Y, edges with 2 Y and 2 Al, and corners with 2 Y (Y–Se–Y 147°) and 2 Al. Through its 4 Se, Al1 shares edges with 2 Y, and corners with 4 Y and 3 Al (Al–Se–Al 106 to 118°). Through its 4 Se, Al2 shares edges with 2 Y, and corners with 2 Y and 3 Al (Al–Se–Al 106 to 118°).", "Another structure of this formula, one from Alexandria in space group Pm too but with its atoms arranged differently, lies 40 meV per atom below the crystal. That structure has a formation energy of −1.569 eV per atom and 27.7 Å³ per atom, and is listed with 10 atoms in its primitive cell. On its own mesh of k-points, that structure's gap is 2.0 eV in r²SCAN+rVV10.", "The Al₂Se₃ in the mixture lies 5 meV per atom below a measured form, which is in space group Cc (COD 2310488).", "No moments survive from a start with parallel spins.", "The band gap is indirect, from a point near k = (0, 0.08, 0) to Γ. At their nearest, the two edges' k-points lie 0.13 Å⁻¹ apart. The least direct gap lies at Γ. Here k is in the reciprocal axes of the conventional cell."], "on_the_method": {"known_error": "On compounds with a large volume per atom in our tests, it missed measured formation enthalpies by 0.06 eV per atom and volumes by 1.7% on average. Its competing phases and elements may have used any of our builds. Put on one zero, their energies agreed within 0.13 meV per atom in nine of ten, but about one magnetic run in fifty ended in another state."}}, "run_times": {"relaxation_and_ground_state": ["The learned potential PET-MAD, first guess at the structure, which DFT may not use (10 atoms): 17 s on 4 vCPUs (AMD EPYC).", "r²SCAN+rVV10 single point (10 atoms, 36 k-points, spin-polarised): 16 s on 4 vCPUs (Intel Xeon).", "r²SCAN+rVV10 single point (10 atoms, 140 k-points): 9 s on 16 vCPUs (Intel Xeon).", "r²SCAN+rVV10 relaxation (10 atoms, 36 k-points, 8 steps): 14 s on 16 vCPUs (Intel Xeon).", "r²SCAN+rVV10 single point with band energies (10 atoms, 36 k-points, bands at 91 k-points): 15 s on 16 vCPUs (Intel Xeon).", "r²SCAN+rVV10 single point with band energies (10 atoms, 36 k-points, bands at 15 k-points): 13 s on 4 vCPUs (Intel Xeon).", "Together these used 13 vCPU-minutes."]}}